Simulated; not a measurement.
{"material": "P6/mmm YSi₂(10-10) on Cmcm LaRh(010)", "family": "joints between two conductors", "design": {"substrate": "LaRh", "film": "YSi2 P6/mmm", "fit": 1}, "method": "One abrupt interface between two stoichiometric slabs in vacuum, at 0 K, with the film strained to the substrate. Indices are on the axes of each space group's standard setting. Each crystal was relaxed beforehand in r²SCAN+rVV10 in VASP. The learned potential PET-MAD ranked its faces and endings, and with D3 chose the arrangement, and but for magnetic metals and some other magnets set the film's thinning and inner displacements and each slab's far face, which DFT holds as they are. r²SCAN+rVV10 in our DFT code (PAW, 480 eV, dipole correction) relaxed up to 6 Å on each side of the interface, and the same atoms of each slab alone, for up to three pairs of endings. The values are those of the pair with the highest work of separation less the cost of its two cuts, which is the potential's less what the bare slabs gain in DFT.", "check_against_measurements": {"summary": "The works were compared with published values for 30 pairs. The 6 pairs of solid elements, whose values rest on estimated surface energies, were 0.27 J/m² off (root mean square), but the 24 of a metal on a carbide, nitride or boride, mostly measured as liquid drops and then raised by 28% (the median by which the solid metals' calculated surface energies exceed their liquids' measured surface tensions), were 1.3 J/m² too high on average, and their differences hardly beat predicting none (1.15 against 1.26 J/m²). The work functions of 41 faces, nearly all of elements, were 0.31 eV off, and 0.11 eV too low on average. Works between other compounds, and the distance, are unchecked. About a fifth of the library was added after this comparison: most of its magnets, ordered alloys and semimetals, every crystal of over 24 atoms, and those with Pr, Nd or a noble gas.", "properties": {"work of separation": {"bar": "missed, with an error in a change of 1.18 J/m², against a bar of 0.45 and 1.44 for predicting no change", "least_change_taken_as_resolved": "1.45 J/m²"}, "contact potential": {"bar": "missed, with an error in a change of 0.41 eV, against a bar of 0.30 and 0.82 for predicting no change", "least_change_taken_as_resolved": "0.45 eV"}}}, "warnings": ["Nothing tests how far the two crystals would react in time, or whether this interface could be grown. Other faces, endings or oxygen contents can give very different values."], "substrate": {"formula": "LaRh", "space_group": "Cmcm", "lattice_lengths_A": [3.966, 11.513, 4.098], "face": "(010)", "cells_in_the_ending": 1, "outer_planes_before_relaxing": "La, Rh at 0.6 Å, Rh at 2.6 Å", "on_the_relaxed_bare_face": "each element's outermost atom lies at a depth of 0.0 Å for La and 0.6 Å for Rh", "bare_work_function_eV": 2.92}, "film": {"formula": "YSi2", "space_group": "P6/mmm", "lattice_lengths_A": [4.067, 4.067, 3.975], "face": "(10-10)", "cells_in_the_ending": 1, "outer_planes_before_relaxing": "Si, Y at 1.2 Å, Si at 2.3 Å", "on_the_relaxed_bare_face": "each element's outermost atom lies at a depth of 0.0 Å for Si and 1.1 Å for Y", "note": "The lattice lengths are the unstrained crystal's, and the bare levels the strained film's.", "bare_work_function_eV": 4.58}, "fit": "1 cell of YSi₂(10-10) on 1 of LaRh(010), with [0001] along [100], in 16.3 Å² and 20 atoms; the film is strained by +0.8% and −0.2% in the plane and −0.3% along its normal", "values": {"work_of_separation_J_per_m2": 2.2, "shortest_distance_across_A": 2.42, "contact_potential_eV": 1.66}, "standard_errors": {}, "definitions": {"work_of_separation_J_per_m2": "The energy to part the interface into two relaxed slabs, with the film still strained.", "shortest_distance_across_A": "The shortest distance between an atom of the substrate and one of the film.", "contact_potential_eV": "The film's work function less the substrate's, on the bare faces that join."}, "search": ["the learned potential PET-MAD, with D3's dispersion, relaxed 32 placings, and has a work of separation of 2.37 J/m² for this one", "LaRh ends, before relaxing and in one cell of its face, in La, Rh at 0.6 Å, Rh at 2.6 Å", "YSi₂ ends, before relaxing and in one cell of its face, in Si, Y at 1.2 Å, Si at 2.3 Å"], "other_endings": [], "bonding": "shortest distance across 2.42 Å (Si–Rh, the film's atom first); contacts within 1.17 times their covalent radii and 0.7 Å of both atoms' shortest: Si–Rh 6.2 per nm² at 2.42 Å, Y–La 6.2 per nm² at 3.41 Å", "structure": {"cell_A": [[3.966, 0.0, 0.0], [0.0, 4.098, 0.0], [0.0, 0.0, 38.4]], "symbols": "La Rh Rh La La Rh Rh La Si Y Si Si Y Si Si Y Si Si Y Si", "substrate_atoms": 8, "positions_from_the_learned_potential_A": [[1.98, 1.03, 7.45], [3.95, 3.07, 8.03], [3.97, 1.02, 10.03], [1.98, 3.08, 10.56], [0.0, 1.02, 13.03], [1.98, 3.07, 13.6], [1.98, 1.02, 15.59], [0.0, 3.07, 16.17], [1.98, 3.06, 30.95], [3.96, 1.01, 29.87], [1.98, 3.06, 28.67], [1.98, 1.01, 27.48], [3.96, 3.06, 26.28], [1.98, 1.01, 25.16], [1.98, 3.06, 24.0], [3.96, 1.01, 22.86], [1.98, 3.06, 21.67], [1.98, 1.02, 20.4], [3.96, 3.06, 19.54], [1.99, 1.01, 18.0]], "relaxed_positions_A": [[1.98, 1.03, 7.45], [3.95, 3.07, 8.03], [3.97, 1.02, 10.03], [1.98, 3.08, 10.56], [-0.0, 1.03, 13.05], [1.98, 3.07, 13.67], [1.98, 1.02, 15.62], [-0.0, 3.07, 16.27], [1.98, 3.06, 31.04], [3.96, 1.01, 29.96], [1.98, 3.06, 28.76], [1.98, 1.01, 27.57], [3.96, 3.06, 26.37], [1.98, 1.01, 25.26], [1.98, 3.06, 24.09], [3.96, 1.01, 23.01], [1.98, 3.07, 21.8], [1.98, 1.02, 20.43], [3.96, 3.07, 19.67], [1.98, 1.02, 18.04]], "largest_force_eV_per_A": 0.035}, "run_times": ["structure search with the learned potential PET-MAD and D3 (20 atoms): 90 s on 16 vCPUs (AMD EPYC).", "r²SCAN+rVV10 relaxation of a slab in our DFT code, 3 runs (8 to 20 atoms): 32 to 43 s each on 16 vCPUs (Intel Xeon).", "r²SCAN+rVV10 single point of a slab in our DFT code, 3 runs (8 to 20 atoms): 7 to 52 s each on 16 vCPUs (Intel Xeon)."]}